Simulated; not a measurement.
{"formula": "BaGa2", "space_group": "P6/mmm", "property": "phonon spectrum", "method": {"name": "harmonic phonons by finite displacements in r²SCAN", "program": "The DFT code for the forces and phonopy 4.13 for the interpolation, with our own scripts for the force constants and sums", "known_error": "In our tests on crystals that r²SCAN makes metals without moments, the entropy at 298 K was typically 2% from the measured one and at worst 13% too low (13 crystals), the highest optical frequency at Γ, without any longitudinal shift, typically 4% and at worst 14% (14), and the zone's boundary wasn't tested."}, "notes": ["The force constants are from frozen waves at 12 distinct wavevectors, on a superlattice that is at least 17 Å across.", "The electrons are smeared by 0.15 eV, which weakens any anomaly that comes from the Fermi surface.", "The sums over the modes are given whether or not the crystal survives to each temperature, and leave out anharmonicity, thermal expansion and the electrons' part.", "The k-points can move a metal's low modes far: in our tests a denser mesh raised one by half in one metal, and made a large imaginary one real in another.", "An instability that the Fermi surface causes between the calculated wavevectors could be missed, as could a weak one to a uniform strain.", "The Debye temperature is that of a Debye spectrum with the same mean frequency, and can lie far from the usual one, which rests on the sound waves.", "The dispersion's lines are in the reciprocal axes of the conventional cell, and run from Γ up to the wave that doubles the primitive cell. A point with * is interpolated, which is least sure for the lowest branches, and can make a real mode imaginary."], "caution": "The crystal's structure or ground state is in some doubt; see the notes after the results.", "values": {"has_imaginary_modes": false, "highest_frequency_cm-1": 203, "optical_frequencies_at_gamma_cm-1": [79, 79, 89, 106, 188, 188], "frequencies_at_zone_boundary_cm-1": {"M": [55, 71, 83, 85, 90, 103, 153, 175, 200], "A": [58, 58, 63, 63, 77, 86, 94, 188, 188], "L": [61, 66, 73, 84, 97, 109, 151, 180, 203]}, "dispersion_cm-1": {"(ζ, 0, 0)": {"ζ = 0": [0, 0, 0, 79, 79, 89, 106, 188, 188], "ζ = 1/8*": [22, 26, 41, 81, 87, 91, 104, 185, 190], "ζ = 1/4": [38, 47, 72, 83, 96, 99, 109, 182, 195], "ζ = 3/8*": [50, 64, 83, 87, 89, 102, 136, 180, 199], "ζ = 1/2": [55, 71, 83, 85, 90, 103, 153, 175, 200]}, "(ζ, ζ, 0)": {"ζ = 0": [0, 0, 0, 79, 79, 89, 106, 188, 188], "ζ = 1/6*": [47, 52, 75, 89, 96, 98, 113, 184, 194], "ζ = 1/4": [67, 67, 85, 87, 99, 100, 138, 178, 193], "ζ = 1/3*": [71, 81, 81, 91, 91, 108, 160, 160, 191], "ζ = 1/2": [55, 71, 83, 85, 90, 103, 153, 175, 200]}, "(0, 0, ζ)": {"ζ = 0": [0, 0, 0, 79, 79, 89, 106, 188, 188], "ζ = 1/8*": [18, 18, 30, 78, 78, 87, 107, 188, 188], "ζ = 1/4": [34, 34, 55, 75, 75, 82, 107, 188, 188], "ζ = 3/8*": [49, 49, 69, 69, 74, 78, 102, 188, 188], "ζ = 1/2": [58, 58, 63, 63, 77, 86, 94, 188, 188]}}, "density_of_states": {"bin_width_cm-1": 20, "percent_of_modes": [0, 2, 8, 23, 28, 10, 3, 4, 4, 17, 1]}, "mean_frequency_cm-1": 108, "mean_frequency_by_element_cm-1": {"Ba": 74, "Ga": 126}, "debye_temperature_of_the_mean_frequency_K": 208, "widest_gap_cm-1": 0, "zero_point_energy_meV_per_atom": 20.2, "vibrational_free_energy_meV_per_atom": {"50 K": 19, "100 K": 12, "200 K": -16, "298 K": -56, "600 K": -223, "1000 K": -505}, "vibrational_entropy_J_per_K_mol_atoms": {"50 K": 7.4, "100 K": 19.0, "200 K": 34.3, "298 K": 43.8, "600 K": 61.0, "1000 K": 73.7}, "isochoric_heat_capacity_J_per_K_mol_atoms": {"50 K": 12.8, "100 K": 20.1, "200 K": 23.5, "298 K": 24.3, "600 K": 24.8, "1000 K": 24.9}, "isochoric_specific_heat_at_298_K_J_per_g_K": 0.263, "mean_on_site_force_constant_N_per_m": {"Ba": 47, "Ga": 75}, "rms_displacement_along_one_axis_at_298_K_Å": {"Ba": 0.113, "Ga": 0.108}, "rms_displacement_along_one_axis_at_0_K_Å": {"Ba": 0.043, "Ga": 0.048}, "rms_displacement_by_axis_at_298_K_Å": {"Ba": {"c": 0.11, "perpendicular to c": 0.114}, "Ga": {"c": 0.127, "perpendicular to c": 0.097}}}, "structure": {"cell": {"a": 4.411, "c": 5.14}, "sites": [["Ba", "1a", 0, 0, 0], ["Ga", "2d", "1/3", "2/3", 0.5]], "relaxed_in": "r²SCAN", "starting_structure": "a calculated one from the Materials Project"}, "ground_state": {"method": "r²SCAN", "program": "dft", "energy_above_hull_meV_per_atom": 0, "magnetic_order": "none"}, "notes_on_the_results": {"notes": ["The zone's boundary is listed only where a wave doubles the cell. The softest mode there has 97% of its kinetic energy on Ba, and moves the atoms mostly perpendicular to c. Ba moves furthest.", "The spectrum has no gap wider than 6 cm⁻¹.", "The remaining notes are on the crystal's structure and ground state.", "Learned potentials relaxed some other structures of this formula and put them higher, and DFT didn't calculate them, so one may still be lower."]}, "run_times": {"this_property": ["r²SCAN single point (3 atoms, 2,304 k-points): 15 s on 4 vCPUs (AMD EPYC).", "r²SCAN single point, 26 runs: from 20 s (3 atoms, 2,304 k-points) to 75 s (12 atoms, 576 k-points) on 16 vCPUs (AMD EPYC), summing to 22 min.", "phonopy, phonon spectrum and thermal properties from given force constants (3 atoms): 1 s on 4 vCPUs (AMD EPYC).", "phonopy, phonon density of states from given force constants (3 atoms): 2 s on 4 vCPUs (AMD EPYC).", "phonopy, phonon dispersion from given force constants (3 atoms): 2 s on 4 vCPUs (AMD EPYC).", "Together these used 5.8 vCPU-hours."]}}